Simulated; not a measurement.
{"material": "amorphous SiO₂/largely crystalline HfO₂ with an oxide layer of 75% Y and 25% Tl", "family": "dipole layers between amorphous silica and largely crystalline hafnia", "design": {"dopant": "Tl", "codopant": "Y", "share": 75}, "added_cations_1e14_per_cm2": {"Tl": 1.81, "Y": 5.44}, "method": "Learned potentials made this structure. NEP89 quenched the two films, and PET-MAD relaxed them, and then, with every mass set to 25 u, melted the middle of the stack at 5000 K, held it at 3200 K for 4.5 ps, cooled it to 1400 K in 9 ps and then to 100 K, and relaxed it. r²SCAN at 500 eV (PAW, Γ point, dipole correction) then relaxed it for up to 12 steps, towards 0.12 eV/Å. Atoms tagged 0 stayed where the potentials put them, and those tagged 2 moved as one body. The undoped stacks' and crystalline oxides' values were calculated beforehand in the DFT code, with the same PAW files. A threshold shift is the vacuum step of a blank, which is the same stack with a layer of HfO₂, less this stack's.", "check_against_measurements": "This method missed its check: for six elements, differences between mean shifts were 0.32 V off, where 0.25 was allowed and predicting no change gives 0.44. That supports a large change's direction, and not its size. The other quantities are unchecked. No measured shift was compared for Tl. Measured with Y alone, in other stacks: −0.14 V for 0.1 nm of its oxide, and −0.22 V for 0.7 nm (Zheng et al., IEEE Transactions on Electron Devices, 2022).", "limits": "There is no silicon channel, gate metal or fixed charge, and the layer was put at the interface by hand. The potentials have no explicit long-range electrostatics. PET-MAD's energies favour large dipoles more than r²SCAN's do, so it probably exaggerates differences between layers. The slab's free faces can set its gap. The melt's height is fixed by an assumed volume for each oxide, which the added thickness mostly repeats.", "note": "This is one small glass. Its step scatters from glass to glass by 0.6 to 1.2 V, depending on the layer, so only the mean of many is a prediction. A state's shares are as the DFT code divides it among the atoms, and another division would give other shares.", "zero_of_the_shifts": "The blank only adds HfO₂ to HfO₂, which should shift nothing, yet its vacuum step lies 0.26 ± 0.05 V from that of the stack with no layer, for an unknown cause. So the zero of these shifts is unsure by about that much, and those from the blank were mostly more negative than the measured ones.", "threshold_shift_of_all_cells_V": {"mean": -0.614, "standard_error": 0.071, "cells": 126, "mean_from_the_stack_with_no_layer": -0.345}, "r2SCAN": {"vacuum_step_hafnia_less_silica_eV": -1.379, "slab_gap_eV": 3.6, "highest_filled_state_shares": {"O": 0.6, "Si": 0.01, "Hf": 0.02, "Y": 0.02, "Tl": 0.34}, "lowest_empty_state_shares": {"O": 0.39, "Si": 0.0, "Hf": 0.61, "Y": 0.0, "Tl": 0.0}, "threshold_shift_V": -0.192, "largest_force_left_eV_per_angstrom": 0.082, "dopants": {"Tl": {"effective_coordination_number": 4.04, "oxygen_bond_angstrom": 2.625, "share_of_its_oxygens_on_Si": 0.33, "share_of_its_oxygens_on_Hf": 0.67}, "Y": {"effective_coordination_number": 5.09, "oxygen_bond_angstrom": 2.248, "share_of_its_oxygens_on_Si": 0.28, "share_of_its_oxygens_on_Hf": 0.72}}, "Si_O_Si_bridges": 45, "oxygens_on_one_Si": 6, "O_O_bonds": 0}, "structure_from_the_learned_potentials": {"cell_angstrom": [10.5, 10.5, 29.0], "elements": "O Si Si O O Si Si O O Si O O O O O O Si Si O O O O O Si O O O O O Si O O Si Si Si O O O O O Si O Si O O Si O Si O O O O O O Si Si Si O Si O Si O O O O O Si Si Si O O O O O O O Hf O O Hf Hf O Hf O Hf O O Hf O O O Hf O O Hf O Hf O O Hf O O O O Hf O O O Hf Hf O O O Hf O Hf O Hf O O O Hf O Hf O Hf O O O Hf O O Hf O O Hf O Hf O O O Hf O O O O O O Y Y O O Y Tl O O Y Y O O Y Tl", "tags": "011101101001001000001100111100000101100011010011010001100011010011011000122121121211212112122221111211222212211222212111211221121211122122112122111111111111111111", "positions_angstrom": [[3.617, 1.126, 7.394], [0.256, 2.841, 11.042], [7.643, 0.475, 11.922], [8.083, 0.677, 10.364], [2.63, 7.328, 5.567], [6.714, 4.76, 10.985], [3.178, 1.67, 11.338], [6.095, 4.151, 5.804], [8.865, 10.38, 12.864], [1.507, 3.139, 6.19], [9.418, 0.23, 6.021], [1.914, 8.164, 10.023], [2.141, 4.634, 5.951], [0.182, 6.115, 6.013], [6.327, 3.349, 10.185], [10.441, 2.784, 5.858], [6.279, 2.517, 5.994], [1.749, 6.162, 6.343], [7.219, 9.412, 6.873], [8.988, 1.961, 7.944], [3.571, 0.242, 12.129], [9.872, 2.915, 12.36], [2.459, 2.173, 5.293], [8.832, 9.543, 6.974], [6.25, 4.269, 12.504], [4.601, 8.354, 11.174], [10.357, 6.794, 10.98], [4.56, 9.196, 13.877], [9.32, 8.074, 6.577], [2.61, 7.685, 8.663], [4.846, 8.746, 6.334], [6.202, 2.205, 7.593], [6.778, 5.261, 6.795], [10.39, 9.824, 13.249], [9.443, 6.507, 6.949], [10.464, 1.581, 10.032], [7.078, 1.867, 12.489], [1.699, 2.822, 7.785], [9.465, 6.393, 8.58], [7.808, 2.2, 5.543], [1.092, 7.797, 11.381], [5.882, 6.124, 10.62], [3.26, 8.761, 6.11], [1.938, 7.178, 12.581], [5.09, 1.649, 5.278], [9.194, 1.832, 6.319], [2.982, 1.414, 9.776], [4.8, 9.514, 12.3], [9.324, 9.931, 8.472], [8.261, 5.178, 10.729], [3.969, 6.852, 8.976], [2.619, 8.9, 7.588], [6.53, 4.688, 8.294], [1.785, 2.441, 11.767], [5.699, 2.701, 12.719], [3.077, 2.262, 8.421], [6.088, 8.315, 7.24], [6.265, 6.781, 6.75], [9.693, 5.631, 10.066], [0.136, 4.259, 10.173], [3.602, 1.123, 5.763], [4.436, 2.602, 11.653], [8.343, 5.433, 6.45], [1.749, 6.509, 7.951], [0.699, 0.527, 14.081], [0.501, 9.266, 11.865], [5.746, 3.326, 8.671], [9.22, 0.912, 9.209], [5.161, 7.411, 9.954], [5.972, 8.356, 8.873], [3.092, 10.142, 5.26], [4.138, 3.494, 8.521], [3.373, 6.46, 15.963], [0.186, 7.979, 21.716], [0.235, 9.73, 23.671], [9.238, 0.764, 17.904], [1.6, 9.728, 22.196], [8.391, 9.238, 16.479], [8.737, 6.196, 16.099], [6.849, 2.721, 22.215], [0.044, 8.133, 19.522], [5.438, 0.976, 21.726], [10.192, 4.986, 16.503], [1.425, 9.793, 20.09], [9.441, 4.472, 23.307], [6.244, 6.661, 16.044], [8.293, 9.726, 23.736], [0.105, 4.289, 19.648], [0.643, 4.913, 14.683], [7.961, 4.471, 21.928], [9.344, 2.657, 19.721], [6.849, 6.222, 22.214], [3.036, 9.726, 23.731], [8.295, 6.226, 23.736], [1.6, 2.727, 22.194], [2.338, 2.385, 15.682], [5.056, 7.926, 19.653], [3.792, 4.234, 18.066], [6.571, 4.544, 17.908], [6.852, 9.723, 22.21], [4.108, 9.731, 19.785], [1.424, 2.71, 20.021], [5.479, 2.722, 23.687], [5.434, 4.471, 21.728], [1.599, 6.228, 22.196], [2.715, 7.979, 21.912], [9.146, 4.868, 18.352], [7.964, 7.973, 21.923], [9.439, 7.974, 23.306], [5.352, 4.609, 19.524], [1.277, 0.989, 17.911], [5.435, 7.967, 21.728], [8.294, 2.721, 23.74], [9.441, 0.975, 23.305], [5.48, 6.22, 23.687], [2.683, 9.922, 18.318], [0.184, 4.477, 21.715], [5.414, 0.863, 19.608], [9.51, 3.066, 16.075], [3.981, 6.155, 19.668], [0.236, 2.728, 23.672], [2.484, 2.638, 17.644], [6.235, 2.756, 20.006], [4.182, 4.476, 23.309], [5.479, 9.724, 23.677], [2.66, 6.065, 17.906], [1.072, 6.245, 19.837], [2.718, 0.976, 21.91], [6.603, 9.682, 20.123], [4.183, 7.975, 23.309], [8.798, 7.639, 18.716], [9.355, 9.786, 19.899], [10.499, 0.961, 19.573], [2.714, 4.48, 21.912], [0.235, 6.226, 23.673], [7.896, 9.65, 18.376], [0.189, 0.981, 21.714], [4.184, 0.974, 23.307], [6.665, 0.835, 18.069], [0.972, 6.536, 16.881], [7.966, 0.974, 21.92], [7.493, 6.4, 17.652], [3.037, 2.727, 23.723], [3.037, 6.229, 23.728], [3.343, 10.009, 16.347], [1.208, 4.233, 17.892], [3.806, 1.364, 18.471], [0.857, 8.921, 17.834], [3.392, 0.74, 14.582], [1.541, 6.863, 14.663], [6.541, 6.243, 19.971], [6.224, 8.202, 18.022], [8.049, 2.697, 17.948], [7.878, 7.586, 14.277], [5.014, 2.13, 14.067], [3.496, 7.977, 18.097], [4.756, 8.174, 16.11], [0.31, 2.796, 14.27], [6.327, 10.002, 12.01], [10.481, 8.659, 14.413], [10.32, 10.081, 16.315], [5.192, 4.523, 15.544]]}, "structure_after_r2SCAN": {"cell_angstrom": [10.5, 10.5, 29.0], "elements": "O Si Si O O Si Si O O Si O O O O O O Si Si O O O O O Si O O O O O Si O O Si Si Si O O O O O Si O Si O O Si O Si O O O O O O Si Si Si O Si O Si O O O O O Si Si Si O O O O O O O Hf O O Hf Hf O Hf O Hf O O Hf O O O Hf O O Hf O Hf O O Hf O O O O Hf O O O Hf Hf O O O Hf O Hf O Hf O O O Hf O Hf O Hf O O O Hf O O Hf O O Hf O Hf O O O Hf O O O O O O Y Y O O Y Tl O O Y Y O O Y Tl", "tags": "011101101001001000001100111100000101100011010011010001100011010011011000122121121211212112122221111211222212211222212111211221121211122122112122111111111111111111", "positions_angstrom": [[3.617, 1.126, 7.394], [0.151, 2.848, 10.923], [7.419, 0.595, 11.752], [7.93, 0.804, 10.224], [2.63, 7.328, 5.567], [6.669, 4.795, 10.99], [3.052, 1.776, 11.308], [6.095, 4.151, 5.804], [8.585, 10.415, 12.659], [1.507, 3.139, 6.19], [9.418, 0.23, 6.021], [1.853, 8.21, 9.96], [2.141, 4.634, 5.951], [0.182, 6.115, 6.013], [6.269, 3.379, 10.203], [10.441, 2.784, 5.858], [6.279, 2.517, 5.994], [1.749, 6.162, 6.343], [7.219, 9.412, 6.873], [8.988, 1.961, 7.944], [3.364, 0.328, 12.059], [9.638, 2.906, 12.13], [2.459, 2.173, 5.293], [8.832, 9.543, 6.974], [6.167, 4.342, 12.506], [4.481, 8.388, 11.125], [10.334, 6.776, 10.977], [4.403, 9.346, 13.753], [9.32, 8.074, 6.577], [2.61, 7.685, 8.663], [4.846, 8.746, 6.334], [6.202, 2.205, 7.593], [6.778, 5.261, 6.795], [10.108, 9.895, 12.991], [9.443, 6.507, 6.949], [10.443, 1.524, 9.988], [6.941, 1.953, 12.448], [1.699, 2.822, 7.785], [9.465, 6.393, 8.58], [7.808, 2.2, 5.543], [0.981, 7.908, 11.285], [5.856, 6.172, 10.637], [3.26, 8.761, 6.11], [1.846, 7.458, 12.538], [5.09, 1.649, 5.278], [9.194, 1.832, 6.319], [2.944, 1.438, 9.765], [4.603, 9.625, 12.181], [9.324, 9.931, 8.472], [8.218, 5.204, 10.722], [3.969, 6.852, 8.976], [2.619, 8.9, 7.588], [6.53, 4.688, 8.294], [1.652, 2.536, 11.696], [5.582, 2.788, 12.735], [3.077, 2.262, 8.421], [6.088, 8.315, 7.24], [6.265, 6.781, 6.75], [9.649, 5.637, 10.048], [0.075, 4.261, 10.063], [3.602, 1.123, 5.763], [4.291, 2.709, 11.693], [8.343, 5.433, 6.45], [1.749, 6.509, 7.951], [0.356, 0.591, 13.854], [0.26, 9.353, 11.622], [5.746, 3.326, 8.671], [9.176, 0.907, 9.181], [5.134, 7.444, 9.956], [5.972, 8.356, 8.873], [3.092, 10.142, 5.26], [4.138, 3.494, 8.521], [2.726, 6.6, 15.725], [-0.508, 8.147, 21.268], [-0.459, 9.898, 23.223], [8.54, 0.899, 17.468], [0.906, 9.896, 21.748], [7.74, 9.338, 16.048], [8.086, 6.311, 15.648], [6.155, 2.89, 21.766], [-0.647, 8.284, 19.076], [4.744, 1.145, 21.278], [9.527, 5.125, 16.104], [0.735, 9.965, 19.657], [8.747, 4.641, 22.858], [5.623, 6.795, 15.573], [7.599, 9.894, 23.288], [-0.623, 4.434, 19.216], [0.092, 5.008, 14.366], [7.267, 4.64, 21.48], [8.649, 2.802, 19.253], [6.155, 6.391, 21.766], [2.342, 9.895, 23.282], [7.601, 6.394, 23.288], [0.906, 2.896, 21.745], [1.894, 2.563, 15.367], [4.377, 8.088, 19.236], [3.101, 4.381, 17.743], [5.87, 4.694, 17.429], [6.158, 9.892, 21.762], [3.448, 9.906, 19.391], [0.728, 2.859, 19.57], [4.785, 2.89, 23.239], [4.74, 4.639, 21.28], [0.905, 6.397, 21.748], [2.021, 8.147, 21.464], [8.433, 5.028, 17.928], [7.27, 8.142, 21.475], [8.745, 8.143, 22.858], [4.705, 4.764, 19.086], [0.594, 1.14, 17.459], [4.741, 8.136, 21.279], [7.6, 2.89, 23.292], [8.747, 1.143, 22.857], [4.786, 6.388, 23.239], [2.018, 10.081, 17.94], [-0.51, 4.645, 21.267], [4.758, 1.022, 19.173], [8.944, 3.161, 15.732], [3.332, 6.31, 19.306], [-0.458, 2.896, 23.224], [1.81, 2.807, 17.34], [5.591, 2.914, 19.558], [3.488, 4.644, 22.86], [4.785, 9.892, 23.229], [1.964, 6.211, 17.62], [0.41, 6.404, 19.422], [2.024, 1.144, 21.462], [5.934, 9.842, 19.674], [3.489, 8.143, 22.86], [8.125, 7.779, 18.277], [8.669, 9.929, 19.455], [9.799, 1.107, 19.121], [2.02, 4.648, 21.464], [-0.459, 6.394, 23.225], [7.216, 9.791, 17.92], [-0.505, 1.15, 21.266], [3.49, 1.143, 22.859], [5.962, 0.968, 17.597], [0.275, 6.676, 16.566], [7.272, 1.142, 21.472], [6.832, 6.535, 17.193], [2.343, 2.895, 23.275], [2.343, 6.397, 23.28], [2.785, 10.138, 16.02], [0.516, 4.387, 17.506], [3.122, 1.522, 18.11], [0.184, 9.08, 17.416], [3.11, 0.96, 14.421], [0.968, 6.964, 14.424], [5.879, 6.403, 19.528], [5.544, 8.339, 17.591], [7.35, 2.829, 17.464], [7.289, 7.698, 13.837], [4.926, 2.209, 14.092], [2.775, 8.136, 17.786], [4.153, 8.296, 15.771], [-0.09, 2.862, 14.085], [6.058, 10.203, 11.761], [10.051, 8.722, 14.126], [9.669, 10.218, 15.904], [4.378, 4.776, 15.038]]}, "run_times": ["melt and quench of 2 cells with the learned potential PET-MAD, 64 runs (162 atoms): 1,993 to 5,493 s each on 4 vCPUs (AMD EPYC, Intel Xeon).", "r²SCAN relaxation, 126 runs (162 atoms): 98 to 1,571 s each on 16 vCPUs (AMD EPYC, Intel Xeon).", "HSE06 single point, 3 runs (162 atoms): 834 to 1,563 s each on 16 vCPUs (Intel Xeon)."]}